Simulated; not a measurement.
{"formula": "Cs2RbPO4", "space_group": "Imm2", "property": "spin–orbit splittings at the band edges", "method": {"name": "r²SCAN with spin–orbit coupling", "program": "dft", "known_error": "In our tests on 11 semiconductors with no atom heavier than tellurium, r²SCAN's split-off energies were typically 5% under the measured ones (in Carrier and Wei, arXiv:cond-mat/0403409), while its gaps are usually too narrow, and its spin splittings have had only one test against measurement (Sakano et al., arXiv:1205.3005)."}, "notes": ["The bands, and so the gap, were made self-consistent with spin–orbit coupling, with no atom moved.", "The remaining notes are on the crystal's structure and ground state.", "The gap in r²SCAN is typically 20 to 30% too narrow, by our tests."], "values": {"r²SCAN_gap_without_the_coupling_eV": 3.83, "r²SCAN_gap_with_the_coupling_eV": 3.83, "valence_top_at": "Γ", "conduction_bottom_at": "Γ", "valence_spin_splitting_meV": 0, "valence_spin_splitting_coefficient_α_eV_Å": "under 0.05", "conduction_spin_splitting_meV": 0, "conduction_spin_splitting_coefficient_α_eV_Å": "under 0.05"}, "structure": {"cell": {"a": 6.271, "b": 8.401, "c": 6.584}, "sites": [["Cs", "4d", 0, 0.2434, 0], ["Rb", "2a", 0, 0, 0.4817], ["P", "2b", 0, 0.5, 0.5595], ["O", "4c", 0.299, 0, 0.1977], ["O", "4d", 0, 0.3474, 0.4268]], "relaxed_in": "r²SCAN", "starting_structure": "a calculated one from the Open Quantum Materials Database"}, "ground_state": {"method": "r²SCAN", "program": "dft", "energy_above_hull_meV_per_atom": 37, "magnetic_order": "none"}, "notes_on_the_results": {"notes": ["Without the coupling, the valence edge at Γ has three levels within 140 meV. With it, the second pair of levels there lies 50 meV lower than the first, and the third 145 meV lower. The closest fit to one threefold level has a split-off energy of 30 meV. That doesn't count as a value, since unrelated levels can fit so small an energy by chance.", "Without the coupling, the conduction edge isn't a threefold level that lies clear of the other bands, so it gets no split-off energy.", "Spins at the valence edge: the band's two branches lie within 1 meV of each other. Near Γ they have no splitting that is linear in k, or one with a coefficient under 0.05 eV Å. The fit gives about 0.015, which is too small to be resolved here.", "Spins at the conduction edge: the band's two branches lie within 1 meV of each other. Near Γ they have no splitting that is linear in k, or one with a coefficient under 0.05 eV Å. The fit gives about 0.040, which is too small to be resolved here."]}, "run_times": {"this_property": ["r²SCAN+SOC single point with band energies (8 atoms, 4×4×4 k-mesh, with a search for the band edges over many further k-points): 37 s on 16 vCPUs (Intel Xeon)."]}}